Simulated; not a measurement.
{"formula": "Na2CdZn2O4", "space_group": "C2/m", "property": "refractive index and optical absorption", "method": {"name": "r²SCAN by independent particles, moved to HSE06's gap, without excitons, local fields, phonons or spin–orbit coupling", "program": "dft", "known_error": "In our tests on 54 crystals with direct gaps over 1.2 eV, it missed the refractive index measured below the gap by 3% on average, while Abbe numbers were about a quarter too high, and absorption near the edge was often only half the measured."}, "notes": ["The onsets share the error of HSE06's gap. In our tests on 31 oxides and halides of Zn, Cd, Ga, In, Ge, Sn or Sb, HSE06's gap was nearly always narrower than the measured one, by 0.55 eV on average.", "The remaining notes are on the crystal's structure and ground state.", "The gap of an oxide of Zn, Cd, In or tetravalent Sn in r²SCAN is often half the real one."], "values": {"refractive_index_at_long_wavelengths": 1.87, "electronic_permittivity": 3.51, "refractive_index_at_589_nm": 1.95, "refractive_index_at_589_nm_by_polarisation": {"at 13° from a": 1.89, "along b": 1.93, "at 49° from c": 2.03}, "birefringence_at_long_wavelengths": 0.135, "birefringence_at_589_nm": 0.137, "abbe_number": null, "onset_of_direct_absorption_at_1_per_μm_eV": 2.87, "onset_above_band_gap_eV": 0.47, "onset_of_direct_absorption_at_10_per_μm_eV": 3.66, "direct_absorption_at_589_nm_per_μm": 0, "efficiency_of_an_ideal_solar_cell_0.5_μm_thick_by_direct_absorption_percent": 5.6}, "structure": {"cell": {"a": 10.965, "b": 3.289, "c": 8.233, "beta": 125.98}, "sites": [["Na", "4i", 0.1865, 0, 0.8024], ["Cd", "2a", 0, 0, 0], ["Zn", "4i", 0.3673, 0, 0.6334], ["O", "4i", 0.2369, 0, 0.3401], ["O", "4i", 0.432, 0, 0.129]], "relaxed_in": "r²SCAN", "starting_structure": "a calculated one from the Alexandria database"}, "ground_state": {"method": "r²SCAN", "program": "dft", "energy_above_hull_meV_per_atom": 24, "magnetic_order": "none"}, "notes_on_the_results": {"notes": ["Every transition is moved up by 0.96 eV, which makes the least direct gap 2.46 eV, as in HSE06. The band gap in HSE06 is 2.39 eV, and without phonons nothing is absorbed between the two.", "The transition across r²SCAN's least direct gap, at Γ, is forbidden or nearly so: its Kane energy 2|p|²/m is under 0.01 eV. The first transition at that point whose mean Kane energy is 1 eV or more lies 0.39 eV higher.", "Direct absorption that is under 1 per μm, but can still matter in a thick piece, begins at the least direct gap of 2.46 eV.", "Some polarisation reaches 1 per μm at 2.83 eV, and at 3.26 eV all of them do, a spread of 0.43 eV. The first polarisation lies at 24° from a and the last at 58° from c, 89° apart.", "The mean index rises by 0.0787 from 656 to 486 nm, for an Abbe number of 12.1, which doesn't count, since the crystal absorbs at or near those wavelengths.", "Sunlight (AM1.5G) offers 7.6 mA/cm² above the band gap of 2.39 eV, of which a film 500 nm thick on a mirror, with no reflection at its front, absorbs 2.9 by direct transitions. With only the radiative loss of a perfect absorber with that gap, a film's efficiency would be 5.6%."]}, "run_times": {"this_property": ["HSE06 single point with band energies (9 atoms, 135 k-points, bands at 6 k-points): 21 s on 16 vCPUs (Intel Xeon).", "r²SCAN single point with independent-particle optics (9 atoms, 144 k-points, 70 bands, k·p interpolation between the k-points): 27 s on 4 vCPUs (AMD EPYC).", "r²SCAN single point with independent-particle optics (9 atoms, 144 k-points, 1 k-point for the optics, 13 empty bands): 8 s on 4 vCPUs (AMD EPYC).", "Together these used 7.9 vCPU-minutes."]}}